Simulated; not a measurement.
{"formula": "Li4CoSiO6", "space_group": "C2", "property": "Bader charges", "method": {"name": "r²SCAN+U (U = 2.3 eV on Co), with Bader's analysis of the density", "program": "our DFT code", "known_error": "In our tests on over 100 crystals, our DFT code's and VASP's mean charges of an element differed by 0.01 e in the median, and by about 0.3 e at most, in perchlorates, where our DFT code's match a calculation with all the electrons."}, "notes": ["Sites are numbered by element in the order of the structure's list, and are given only where an element's atoms differ by 0.05 e or more.", "A Bader charge is not an oxidation state: in a salt it's usually smaller, and in an alloy it also counts how the atoms share the space.", "Our own script averages the atoms' charges, and gives any maximum of the density on a bond between two like atoms of a non-metal or metalloid to those atoms.", "The remaining notes are on the crystal's structure and ground state.", "In our tests on oxides, the gap in r²SCAN with a U missed measured ones by 0.5 eV on average, and was about as often too wide as too narrow.", "r²SCAN+U can choose the wrong magnetic order, or give one to a crystal that really has none."], "caution": "The crystal's structure or ground state is in some doubt; see the notes after the results.", "structure": {"cell": {"a": 4.815, "b": 8.271, "c": 4.954, "beta": 109.55}, "sites": [["Li", "2a", 0, 0, 0], ["Li", "2a", 0, 0.3205, 0], ["Li", "2a", 0, 0.647, 0], ["Li", "2b", 0, 0.1558, 0.5], ["Co", "2b", 0, 0.4875, 0.5], ["Si", "2b", 0, 0.8254, 0.5], ["O", "4c", 0.2088, 0.6649, 0.7186], ["O", "4c", 0.2364, 0.8377, 0.285], ["O", "4c", 0.2428, 0.9722, 0.7197]], "relaxed_in": "r²SCAN+U (U = 2.3 eV on Co)", "starting_structure": "a calculated one from the Open Quantum Materials Database"}, "values": {"mean_charges_e": {"Li": 0.9, "Co": 1.64, "Si": 3.31, "O": -1.42}, "charges_of_unlike_sites_e": {"O1": -1.44, "O2": -1.38, "O3": -1.45}, "mean_basin_volumes_Å3": {"Li": 2.7, "Co": 6.6, "Si": 2.5, "O": 12.1}}, "ground_state": {"method": "r²SCAN+U", "program": "our DFT code", "energy_above_hull_meV_per_atom": 32, "magnetic_order": "ferromagnetic", "kind_of_order_is_decided_in_this_method": false}, "notes_on_the_results": {"notes": ["The remaining notes are on the crystal's structure and ground state.", "The magnetic order is undecided, since the lowest states are too close to rank with confidence.", "The gap depends on the order: in r²SCAN+U and on the same k-points, another state, with opposed spins and no net moment, has a gap that is 0.11 eV wider."]}, "run_times": {"this_property": ["Our DFT code, r²SCAN+U single point with Bader charges (12 atoms, 8×8×8 k-mesh, spin-polarised): 44 s on 16 vCPUs (Intel Xeon)."]}}